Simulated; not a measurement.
{"formula": "Cs3B6H12Se4Br", "space_group": "P6_3mc", "property": "doping limits", "method": {"name": "r²SCAN supercells of the charged native defects, at one k-point, corrected for their size, and set against HSE06's band edges", "program": "VASP 6.6.1, with our DFT code for the band edges and the permittivity, and pydefect 0.10.1 for the correction", "known_error": "Where two crystals' limits differed by 0.75 eV or more, the one with the lower value had reached the higher measured carrier density in 26 of 26 p-type pairs, mostly against three oxides, and 36 of 47 n-type ones, and in wide gaps the limits can be too hopeful by 0.7 eV or more."}, "notes": ["A limit is the Fermi level at which the first of these native defects costs nothing, and says nothing of whether a dopant dissolves or is shallow. The growth may be as rich in Br as the element is at 0 K, and isn't limited by the hot gas.", "The remaining notes are on the crystal's structure and ground state.", "The gap in r²SCAN is typically 20 to 30% too narrow, by our tests."], "values": {"host_band_gap_eV": 5.62, "p_type_limit_above_valence_band_eV": 1.09, "n_type_limit_below_conduction_band_eV": 2.99, "growth_for_these_limits": "the one that needs the least gas", "are_only_lower_bounds": true}, "structure": {"cell": {"a": 10.721, "c": 8.887}, "sites": [["Cs", "6c", 0.1558, 0.8442, 0], ["B", "6c", 0.2308, 0.7692, 0.3657], ["B", "6c", 0.4363, 0.5637, 0.6689], ["H", "6c", 0.4338, 0.5662, 0.8046], ["H", "6c", 0.4963, 0.5037, 0.6174], ["H", "12d", 0.1076, 0.4044, 0.3236], ["Se", "2b", "1/3", "2/3", 0.2765], ["Se", "6c", 0.2258, 0.7742, 0.5969], ["Br", "2a", 0, 0, 0.254]], "relaxed_in": "r²SCAN", "starting_structure": "a calculated one from the Materials Project"}, "ground_state": {"method": "r²SCAN", "program": "our DFT code", "energy_above_hull_meV_per_atom": 0, "magnetic_order": "none"}, "notes_on_the_results": {"notes": ["The limits are from vacancies of Cs, B, H, Se and Br; the vacancy of a whole B₆H₁₂Se₄ ion; interstitial Cs, B, H, Se and Br; the antisites Br on Se, Br on Cs, Br on B, Se on Cs, Se on B, H on Se, Cs on Br, Cs on Se, Cs on H, B on Br, B on Se, B on H, Se on Br, Se on H and H on B. Net charges are in brackets, with any spin. With its electrons paired, each is taken at its usual charges, or, if it has none, at growing charges of both signs, up to one that is too great for it, and beyond 4 only as far as its ions' full charges lead. Unpaired electrons are tried where one of those states has a level for them. A listed state needn't be the defect's stable one anywhere in the gap, and at a high charge may include carriers that the host traps beside it. No molecular ion was calculated as an interstitial. The supercell has 104 atoms, and its images lie 10.7 Å apart. There, at one mean-value k-point, away from Γ, VASP relaxed 197 defect structures with PBEsol, and then, with r²SCAN, each defect's best at each charge that it held. A relaxation stops, often at its first step in the second functional, once it is predicted to gain under 4 meV more in the first or 8 meV in the second, and that gain is counted. One that runs out of steps may have up to 50 meV left. The size correction (after Kumagai and Oba) uses a static permittivity of 5.4 to 5.9 by axis.", "Aligned by the mean electrostatic potential, HSE06's valence-band top lies 0.38 eV below r²SCAN's, and its conduction-band bottom 0.23 eV above r²SCAN's, whose gap is 5.01 eV with the supercell's settings. The chemical potentials are bounded by the crystal's competing phases, calculated in our DFT code with r²SCAN at 0 K, and by H₂ at 1000 K and 1 bar, with free energies from CODATA and the NIST-JANAF tables. Any lower form of its own formula is ignored.", "p-type limit: 1.09 eV, counted from the valence-band top into the gap. With the Fermi level there, the Br vacancy (+) costs nothing. This is with chemical potentials, counted from the elements at 0 K, of −2.87 eV for Cs, −0.40 eV for B, −0.06 eV for H, −0.09 eV for Se and −1.19 eV for Br, in equilibrium with solid CsBr from the Materials Project, solid Cs₃(B₁₂H₁₂)Br from the Materials Project, solid BSe₂ from the Materials Project and solid Cs₄B₉Se₉ from the Materials Project. By these energies the crystal can't form from H₂ at 1000 K and 1 bar (−0.71 eV for H), so the growth that needs the least of that gas is taken, whether or not it is the best. For p-type doping it is usually the worst.", "In that growth, with the Fermi level at the valence-band top, the formation energies, in the order in which the donors would pin it, are −1.09 eV for the Br vacancy (+), −0.90 eV for interstitial H (+), −1.43 eV for the B₆H₁₂Se₄ vacancy (2+), −1.20 eV for Cs on Br (2+), −0.26 eV for the H vacancy (+), 0.06 eV for H on Se (+), 0.44 eV for Cs on H (2+), 0.68 eV for interstitial B (3+), 0.57 eV for B on H (2+), 0.42 eV for Br on Se (+), 0.48 eV for interstitial Cs (+), 0.49 eV for interstitial Br (+), 1.08 eV for interstitial B (2+, spin 1/2), 1.92 eV for B on Br (3+, spin 1/2), 2.07 eV for Cs on Se (3+), 1.77 eV for the Se vacancy (2+), 2.13 eV for Br on B (2+), 1.12 eV for Se on Cs (+), 1.18 eV for Se on B (+), 1.22 eV for B on Se (+), 2.48 eV for B on Br (2+), 2.81 eV for Br on Cs (2+), 1.48 eV for Br on B (+, spin 1/2), 1.78 eV for Cs on Se (+), 1.80 eV for the Se vacancy (+, spin 1/2), 2.09 eV for the B₆H₁₂Se₄ vacancy (+, spin 1/2), 2.10 eV for Cs on H (+, spin 1/2), 2.18 eV for Br on Cs (+, spin 1/2), 3.00 eV for Cs on Br (+, spin 1/2) and 4.49 eV for B on Br (+, spin 1/2). Where a defect costs more at a greater charge, by these energies it never takes that charge with the Fermi level in the gap. For a lower form of the Se vacancy (2+), a lower form of Br on B (2+), a lower form of Cs on Se (+), Cs on Se (2+) and B on H (+) there is only a rough estimate from PBEsol, by which each would pin the Fermi level later. Around the Br vacancy (+), its 6 nearest Cs (at first 3.63 to 3.67 Å away) move about 0.25 Å outwards, its 6 nearest H (at first 3.94 Å away) move by under 0.05 Å on average, its 3 nearest B (at first 4.40 Å away) move by under 0.05 Å on average, and its 3 nearest Se (at first 4.42 Å away) move by under 0.05 Å on average.", "n-type limit: 2.99 eV, counted from the conduction-band bottom into the gap. With the Fermi level there, the Cs vacancy (−) costs nothing. This is in the same growth.", "In that growth, with the Fermi level at the conduction-band bottom, the formation energies, in the order in which the acceptors would pin it, are −2.99 eV for the Cs vacancy (−), −2.21 eV for Se on H (−), −4.26 eV for Br on Cs (2−), −3.69 eV for Br on B (2−), −1.50 eV for Se on Br (−), −2.97 eV for Se on Cs (2−, spin 1/2), −1.18 eV for Se on Cs (−), −1.16 eV for interstitial Br (−), −1.13 eV for Br on B (−, spin 1/2), −1.09 eV for Br on Cs (−, spin 1/2), −1.77 eV for H on B (2−), −1.90 eV for the B vacancy (3−), 0.04 eV for H on B (−, spin 1/2), 0.18 eV for B on Se (2−, spin 1/2), 0.12 eV for interstitial H (−), 0.47 eV for B on Se (3−), 0.38 eV for B on H (2−), 0.73 eV for the Se vacancy (2−), 0.41 eV for the H vacancy (−), 0.59 eV for B on Se (−), 0.80 eV for the Se vacancy (−, spin 1/2), 3.09 eV for B on H (3−, spin 1/2), 1.43 eV for B on H (−, spin 1/2), 7.41 eV for Cs on Se (3−), 3.24 eV for the Br vacancy (−), 6.52 eV for B on Br (2−), 6.77 eV for Cs on Se (2−, spin 1/2), 5.86 eV for B on Br (−, spin 1/2) and 7.96 eV for Cs on Br (−, spin 1/2). Where a defect costs more at a greater charge, by these energies it never takes that charge with the Fermi level in the gap. For the B vacancy (2−), interstitial Se (2−), a lower form of interstitial H (−), Se on Cs (3−), Cs on Se (−), a lower form of Cs on Se (3−), Cs on H (2−), Cs on H (4−) and a lower form of B on H (2−) there is only a rough estimate from PBEsol, by which each would pin the Fermi level later. Around the Cs vacancy (−), its 8 nearest H (at first 3.16 to 3.40 Å away) move by under 0.05 Å on average, its nearest B (at first 3.54 Å away) moves about 0.05 Å outwards, its 2 nearest Br (at first 3.63 to 3.67 Å away) move about 0.25 Å outwards, and its 3 nearest Se (at first 3.81 Å away) move by under 0.05 Å on average.", "HSE06 often falls short in a gap this wide. DD-RSH-CAM, a hybrid whose exact exchange follows the crystal's screening in r²SCAN, puts the band edges 7.1 eV apart, by our DFT code and without spin–orbit coupling. With its edges in place of HSE06's, the same defects would give a p-type limit of 1.95 eV and an n-type limit of 3.64 eV. In our tests on four oxides and nitrides, published n-type limits lay within about 0.2 eV of DD-RSH-CAM's, and three p-type ones between the two hybrids'.", "Br on B (4+), Br on B (3+), Se on Cs (3+), Se on Cs (2+), Se on B (3+), Cs on Br (4+), Cs on Br (3+), Cs on H (4+), Cs on H (3+), B on Se (3+), B on Se (2+), B on H (4+) and B on H (3+) are left out, since each doesn't hold that charge here, and takes electrons from the valence band or from distant atoms. Br on Cs (4−), Br on B (4−), Cs on Br (2−), B on Br (4−), B on Br (3−) and B on H (4−) are left out, since each doesn't hold that charge here, and gives electrons to the conduction band or to distant atoms. Br on Cs (4+), Se on B (2+) and B on Br (4+) are left out, since each gave no energy, so a limit may in truth lie deeper in the gap. Whether a defect holds a charge was tested only in PBEsol or r²SCAN, so a state that is left out might be held with the Fermi level between r²SCAN's band edge and HSE06's. One of the runs for each of Br on B (4+), Se on Cs (3+), Cs on H (4+), B on Se (3+) and B on H (4+) gave no usable energy, so a cheaper form may have been missed. A hole or an electron in a wide orbital that is made of a band's own states is taken to move with that band's edge from r²SCAN to HSE06. The formation energies above include that change, which is 0.76 eV for Br on Cs (2+), 0.76 eV for Br on B (2+), 0.45 eV for the Br vacancy (−) and 0.45 eV for Cs on Br (−, spin 1/2)."]}, "run_times": {"this_property": ["Our DFT code, r²SCAN single point (52 atoms, 3×3×3 k-mesh): 54 s on 4 vCPUs (Intel Xeon).", "Our DFT code, HSE06 single point with band energies (52 atoms, 12 k-points, bands at 2 k-points): 2.2 min on 32 vCPUs (AMD EPYC).", "Our DFT code, r²SCAN single point with band energies (52 atoms, 36 k-points, bands at 4 k-points): 12 s on 16 vCPUs (AMD EPYC).", "Our DFT code, r²SCAN DFPT Γ-point phonons, permittivity and Born charges with their ground state (52 atoms, 3×3×3 k-mesh, further k-points of its own for the field's response): 4.3 min on 16 vCPUs (Intel Xeon).", "pydefect, finite-size charge corrections, 254 runs: 2 to 5 s each on 4 vCPUs, summing to 9.2 min.", "Our DFT code, r²SCAN DFPT permittivity and Born charges with their ground state (52 atoms, 3×3×3 k-mesh, further k-points of its own for the field's response): 55 s on 16 vCPUs (AMD EPYC).", "Our DFT code, RPA@r²SCAN dielectric matrix at one q-point with its ground state (52 atoms, 1 k-point, 3,691 empty bands, 100 eV screening cutoff): 6.8 min on 16 vCPUs (Intel Xeon).", "Our DFT code, DD-RSH-CAM single point (52 atoms, 12 k-points): 2.2 min on 32 vCPUs (Intel Xeon).", "Our DFT code, DD-RSH-CAM's screened stand-in single point with band energies (52 atoms, 12 k-points, bands at 2 k-points): 5.4 min on 32 vCPUs (Intel Xeon).", "Its runs, timed or not, include those on the perfect crystal, and any on an element, but not those behind its hull of competing phases."]}}